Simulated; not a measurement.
{"formula": "AuSnSbTe3", "space_group": "P2_1/m", "property": "Mössbauer parameters", "of": {"nucleus": "121Sb"}, "method": {"name": "r²SCAN+rVV10", "program": "dft", "known_error": "In our tests its isomer shifts missed 16 measured ones by 0.5 mm/s on average, and its quadrupole couplings missed 83 measured ones of various elements, three of them Sb's, by 10% in the median."}, "notes": ["The parameters are for atoms at rest. Velocities are for the γ ray of 37.13 keV. The coupling is eQVzz, for the ground level's tabulated quadrupole moment Q of −543 mb (Stone, IAEA, INDC(NDS)-0833, 2021).", "The isomer shift is against InSb, from the density at the nucleus by a straight line that is fitted to the measured shifts of 16 sites. In our tests that line put InSb itself at +0.47 mm/s, and not at zero. How well it ranks similar crystals hasn't been tested.", "Spin–orbit coupling is left out, which can move the gradients at and beside Au, Sn, Sb and Te. In our tests it moved some heavy elements' by next to nothing, and Bi's in Bi₂Se₃ by over half.", "Where the asymmetry is near 1, the signs and Vzz's axis say little.", "The remaining notes are on the crystal's structure and ground state.", "Without spin–orbit coupling, a narrow gap in r²SCAN+rVV10 of a compound of Sb, Te, Hg or Tl can be too wide as well as too narrow."], "values": {"sites": {"Sb": {"isomer_shift_mm_per_s": -6.08, "quadrupole_coupling_mm_per_s": -0.64, "Vzz_1e21_V_per_m2": 1.46, "asymmetry": 0.9, "Vzz_axis": "at 62° to its shortest bond (to Te)"}}}, "structure": {"cell": {"a": 8.457, "b": 4.308, "c": 10.024, "beta": 101.34}, "sites": [["Au", "2e", 0.0767, 0.25, 0.082], ["Sn", "2e", 0.1768, 0.25, 0.804], ["Sb", "2e", 0.6659, 0.25, 0.638], ["Te", "2e", 0.0777, 0.25, 0.3579], ["Te", "2e", 0.5869, 0.25, 0.3426], ["Te", "2e", 0.7152, 0.25, 0.9688]], "relaxed_in": "r²SCAN+rVV10", "starting_structure": "a calculated one from the Alexandria database"}, "ground_state": {"method": "r²SCAN+rVV10", "program": "dft", "energy_above_hull_meV_per_atom": 84, "magnetic_order": "none"}, "notes_on_the_results": {"notes": ["By Löwdin's projections, Sb's valence shell holds 1.92 s and 2.74 p electrons, of which the p orbital along the axis of Vzz holds 0.90 electrons, and the two across it 0.92 each on average. These counts move charge from anions to cations, so they compare only between sites with like neighbours, and to about 0.03 electron. In our tests an imbalance of under 0.2 electron followed the gradient poorly. In a few test crystals an s electron was worth about −19 mm/s of shift, and a p electron +1."]}, "run_times": {"this_property": ["r²SCAN+rVV10 single point with electric field gradients (12 atoms, 120 k-points): 13 s on 16 vCPUs (AMD EPYC).", "r²SCAN+rVV10 single point (12 atoms, 120 k-points): 18 s on 16 vCPUs (AMD EPYC).", "Together these used 8.3 vCPU-minutes."]}}